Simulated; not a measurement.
{"formula": "CuCdPtO4", "space_group": "Imma", "property": "electric field gradients and quadrupole couplings", "method": {"name": "r²SCAN+U (U = 3 eV on Cu)", "program": "dft", "known_error": "In our tests on 74 crystals, none a known magnet or with a U, 83 quadrupole couplings lay typically 10% from the measured ones, but small ones can be far off, and in four salts with nearly degenerate d orbitals Fe's Mössbauer splittings were mostly 1.6 to 3 times too large."}, "notes": ["The gradients are for atoms at rest. Vzz is the tensor's principal value of largest size. A coupling is the size of eQVzz/h, for the isotope's tabulated quadrupole moment Q (Stone, IAEA, INDC(NDS)-0833, 2021). A site's number counts its element's sites in the structure's order.", "Spin–orbit coupling is left out, which can move the gradients at and beside Pt. In our tests it moved some heavy elements' by next to nothing, and Bi's in Bi₂Se₃ by over half.", "The remaining notes are on the crystal's structure and ground state.", "In our tests on ten oxides and oxychlorides of divalent Cu, the gap in r²SCAN with a U missed measured ones by 0.4 eV on average, and was from 1.0 too narrow to 0.4 too wide.", "r²SCAN+U can choose the wrong magnetic order, or give one to a crystal that really has none.", "Where Cu is beyond divalent, the gap and the moments can be false: r²SCAN with a U gave both to LaCuO₃, whose films are paramagnetic metals (Wang et al., arXiv:2504.07369, 2025)."], "caution": "Some of these results are doubtful; see the notes after them.", "values": {"sites": {"Cu": {"Vzz_1e21_V_per_m2": -14.5, "asymmetry": 0.17, "Vzz_axis": "at 87° to its shortest bond (to O)", "isotope": "63Cu", "quadrupole_coupling_size_MHz": 77.2, "highest_NQR_line_MHz": 38.8}, "Cd": {"Vzz_1e21_V_per_m2": 2.97, "asymmetry": 1.0}, "Pt": {"Vzz_1e21_V_per_m2": null}, "O1": {"Vzz_1e21_V_per_m2": 7.44, "asymmetry": 0.16, "isotope": "17O", "quadrupole_coupling_size_MHz": 4.61, "highest_NQR_line_MHz": 1.37}, "O2": {"Vzz_1e21_V_per_m2": -11.7, "asymmetry": 0.41, "isotope": "17O", "quadrupole_coupling_size_MHz": 7.25, "highest_NQR_line_MHz": 2.11}}}, "structure": {"cell": {"a": 5.805, "b": 6.224, "c": 9.497}, "sites": [["Cu", "4c", 0.25, 0.25, 0.25], ["Cd", "4e", 0, 0.25, 0.6611], ["Pt", "4a", 0, 0, 0], ["O", "8h", 0, 0.0397, 0.2112], ["O", "8i", 0.2222, 0.25, 0.9937]], "relaxed_in": "r²SCAN+U (U = 3 eV on Cu)", "starting_structure": "a calculated one from the Alexandria database"}, "ground_state": {"method": "r²SCAN+U", "program": "dft", "energy_above_hull_meV_per_atom": 10, "magnetic_order": "antiferromagnetic"}, "notes_on_the_results": {"notes": ["In 10²¹ V/m², Vzz comes out as −8.49 (asymmetry 0.66) at Pt. That isn't given as a value, since it's what is left of large parts that cancel, on which our codes have disagreed.", "By Löwdin's projections, Cu's d orbitals hold 9.30 electrons, and dxy + dx²−y² − (dxz + dyz)/2 − dz² is −0.63, with z along the axis of Vzz. These counts move charge from anions to cations, so they compare only between sites with like neighbours, and to about 0.03 electron. A positive imbalance makes Vzz more positive, but uneven p orbitals, which aren't counted, often outweigh it.", "The gradients are those of the magnetic state, whose order, uneven filling of the orbitals or slight distortion can give a site a gradient or an asymmetry that the structure's symmetry forbids. Where it makes a site's atoms differ, the largest is given. Vzz runs from −2.93 to +2.97 at Cd. An NQR line leaves out the hyperfine field of that order, which would split it.", "Where the asymmetry is near 1, Vzz's sign and axis say little.", "The remaining notes are on the crystal's structure and ground state.", "The electrons with a U may settle in several states, and this is the lowest that a search found in this cell."]}, "run_times": {"this_property": ["r²SCAN+U single point with electric field gradients (28 atoms, 128 k-points, spin-polarised): 59 s on 16 vCPUs (Intel Xeon).", "r²SCAN+U single point (28 atoms, 128 k-points, spin-polarised): 1.8 min on 16 vCPUs (Intel Xeon).", "Together these used 45 vCPU-minutes."]}}